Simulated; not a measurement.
{"film": "amorphous In–Ga oxide (In:Ga = 1:5)", "defect": "one added H", "series": "Added H atoms in amorphous In–Ga oxide (In:Ga = 1:5), from site to site", "method": "Plane-wave PAW DFT in our DFT code, at the one k-point (¼, ¼, ¼) and at the film's own fixed lattice. r²SCAN found the structures, with the middle of a smooth cutoff at 330 eV in the searches and then at 540 eV. HSE06, DD-PBE0 and HISS are single points at those structures, at 510 eV. DD-PBE0 has 1/ε∞ = 0.298 of exact exchange, by the film's calculated ε∞, and HISS is a double range-separated hybrid. An even number of electrons was relaxed without spin, and then tested for a lower magnetic state in r²SCAN, but in the hybrids only at saddles with a narrow gap. \"HSE06, relaxed\" is no single point, but has each structure converged again in HSE06. At each charge DFT relaxed starting structures about the site, and for a full shell that stayed there a learned potential proposed more. The lowest form at the site was taken, which needn't be the lowest in the cell. Where hops were searched, it then settled, step by step, into any lower minimum that it reaches with its electrons kept, either over less than 0.2 eV or, if that minimum is no hop away, by a way no higher than its lowest hop. Values are for the settled form unless they say otherwise. H was searched throughout one sphere, of radius 3.5 Å about an O, so its forms lie at different places. At +1 it's a hydroxyl. At −1 it was searched as H⁻ on metal, and separately as a hydroxyl beside two electrons that metals trap within 4.2 Å of the H, and a level takes the lower of those in each method unless it says otherwise. That second search mostly began by drawing two metals together as the O between them made way. It had no learned potential, hops or settling, so how fast its form arises is unknown, and charge 0 wasn't started from it. A formation energy has the Fermi level at the conduction edge, counts O from ½O₂ and H from ½H₂ at rest, and has Kumagai and Oba's correction for a charge's images. A level (q/q′) is the Fermi level at which those charges tie. Levels are counted from the same method's conduction edge in the perfect cell, with its atoms at rest, so a negative one is in the gap and a positive one in the band. That edge is at Γ, from a 2×2×2 mesh. Electrons that spread over more than a quarter of the atoms are the band's, and give no value. Atoms' shares and charges, lengths and harmonic wavenumbers are r²SCAN's. A free energy adds the ideal gas and three modes for each atom that comes or goes, and no other change in the film's vibrations or edges. To see whether the glass itself had relaxed, each full shell's form was undone, with any missing O put back in the best of up to 25 holes. A form one hop away wasn't, and may include such a gain. It's the end of one of the lowest few hops, and others may end lower. In, Ga and Zn count as bonded to O within 2.65, 2.35 and 2.5 Å, and to H within 2.45, 2.2 and 2.25. A bond to O is broken or made if it passes that by 0.15 Å on both sides. Coordinates are in Å from the O, the vacant site, the H or the middle of two H.", "film's_making": "The film is modelled by 8 cubic, periodic and stoichiometric cells of 180 atoms, with no surface and no hydrogen of their own. A learned potential cooled each from a melt, at 10 K/ps from 1,900 to 700 K, at no pressure. r²SCAN relaxed the cells to zero pressure, though a cube keeps a shear stress of about 1 GPa, and aged them: it put a vacancy (neutral, and +2) or a proton at each O, or a hydride beside each metal atom, relaxed, undid that and relaxed again, and kept any form that was over 0.04 eV lower with no O–O or metal–metal bond. A wider search can still find lower ones. A sputtered or ALD film isn't made so, and its structure may differ.", "known_errors": "At 34 sites r²SCAN's search was repeated with twice the effort and another seed. Of their 60 forms, 49 kept their energy within 0.05 eV. Seven came out lower, by up to 0.4 eV (about 30% of r²SCAN's gap), and four higher, by up to 0.75. Forms in five compositions were relaxed again in cells eight times as large, in r²SCAN at the lower cutoff and with no new search. Some bare vacancies then gave their electrons to the band, and fell by 0.4 to 1.5 eV (30% of r²SCAN's gap or more), so the small cell can hold forms that a film wouldn't. They were all three neutral ones whose filled level lay within 0.3 eV of the conduction edge, three of 13 from there to 0.7, and seven of nine at +1 within 0.6, but none of 13 deeper forms. With electrons kept at the defect, 39 levels moved by 0.05 eV (root mean square; 4% of that gap), and 81 formation energies by 0.06, but 20 others, in which more than five atoms move over 0.5 Å, by 0.18 (15%). At the same structures, 16 r²SCAN levels differed in VASP by 0.04 eV, and 40 formation energies by 0.07 (root mean squares; 3 and 5% of the gap). From each method's conduction edge, 29 levels lay on average 0.57 eV higher in r²SCAN than in the RPA with G₀W₀'s edge, and 0.40 higher in HSE06 (19 and 14% of G₀W₀'s gap). DD-PBE0's and HISS's differed from the RPA's by 2 and 5% of it (root mean squares), though their gaps are 17% wider. Those tests were made before the hydroxyl was searched at −1. With about twice the starts its energy stayed within 0.05 eV at 17 of 24 sites, fell at six, by up to 0.3 eV (about 25% of r²SCAN's gap), and rose at one, by 0.4. A site then also starts from the whole cell's other minima, which lowered about one in eight, by a median of 0.3 eV and up to 1.2. Others may be missed by as much. In cells eight times as large, 20 forms with two electrons trapped beside one H were relaxed again too. Five of the nine whose filled level lay over r²SCAN's conduction edge or within 0.3 eV of it gave them to the band, but none of 11 deeper ones. With their electrons kept, their levels moved by 0.05 eV (root mean square; 3% of r²SCAN's gap). With the hydroxyl, 13 r²SCAN levels differed in VASP by 0.02 eV (2% of the gap), and 11 lay on average 0.57 eV over the RPA's, HSE06's 0.36 over, DD-PBE0's 0.04 under and HISS's 0.06 over (19, 12, 1 and 2% of G₀W₀'s gap). The correction for images puts its whole charge at the H, which by a model of two point charges lowers its level by about 0.02 eV.", "lab_check": "We found no measured thermodynamic level or formation energy of this defect in an amorphous film, so those and their trends with composition are unchecked. r²SCAN and HSE06 make H a shallow donor in crystalline ZnO, In₂O₃ and β-Ga₂O₃, as H or muonium is observed to be, while DD-PBE0 and HISS put its (+1/−1) level 0.3 eV under β-Ga₂O₃'s conduction edge. In dense amorphous InGaZnO₄ each method makes the lowest H⁺ stabler than the lowest H⁻ up to the conduction edge, in all eight cells, and in HSE06 no neutral atom was stable at any of 58 sites, as measured carriers and muons imply. A hydroxyl beside two trapped electrons, which was searched after that check, is stabler than the cell's lowest H⁺ at the edge in one of them in DD-PBE0 and HISS, and in none in r²SCAN or HSE06. With no bar set, H⁻'s filled level there (at the 50 or so sites where it stood out from the valence band) was on average 27% shallower in HSE06 than a measured state that grows with H but may be OH's, and 3 to 6% deeper in HISS and DD-PBE0. Five of hydrogen's harmonic wavenumbers in crystalline ZnO and In₂O₃ were 5.3% from measured ones in r²SCAN (root mean square, with the stretches' anharmonicity taken out), which just misses our bar of 5%. HSE06's gap of amorphous InGaZnO₄ is 21% under measured ones, and DD-PBE0's and HISS's are 8 to 9% over.", "cell": {"atoms": "In12 Ga60 O108", "side_Å": 12.98, "film's_density_g/cm³": 5.5}, "site": "cell 8, site 111, an O that was chosen at random, apart from its cell's others", "cell's_gap_eV": {"r²SCAN": 1.92, "HSE06": 3.04, "DD-PBE0": 4.22, "HISS": 4.04, "HSE06, relaxed": 3.08}, "calculated_static_permittivity_in_the_correction": 11.8, "charges": [{"charge": "+1", "starting_structures": "67, of which 21 went to another place or bonding", "hydrogen_is": "a hydroxyl", "hydrogen": [{"nearest_O_Å": 0.969, "next_O_Å": 2.34, "between_those_O_Å": 2.93, "nearest_O's_metals": "Ga at 1.87 Å (4 O), Ga at 1.99 Å (5 O)", "Bader_charge_e": 0.62}], "from_the_chosen_site_Å": 1.04, "film's_change": {"furthest_move": "Ga by 0.83 Å", "move_over_0.5_Å": "1 Ga and 1 O", "bonds_broken": "3 Ga–O", "bonds_made": "1 Ga–O"}, "atoms_within_3.5_Å_xyz": "H 0.00 0.00 0.00; O -0.61 0.66 0.37; O 0.14 -2.08 1.06; Ga -2.42 0.22 0.29; O 1.57 1.82 -0.51; Ga -0.14 2.51 -0.20; O 2.19 -0.44 1.24; Ga 0.68 -0.73 2.42; O 0.93 1.15 2.61; Ga 2.36 1.47 1.21; O -2.66 0.31 -1.50; Ga 1.63 -2.91 0.41; O -2.92 -1.42 0.91; O -0.58 -0.34 -3.30; Ga 2.39 1.30 -2.13; O -1.10 -0.72 3.20; In -1.60 -3.06 0.20", "H's_wavenumbers_cm⁻¹": [3696, 935, 599], "formation_energy_eV": {"r²SCAN": -0.28, "HSE06": -0.03, "DD-PBE0": 0.47, "HISS": 0.34, "HSE06, relaxed": 0.01}, "of_which_the_images'_correction_in_r²SCAN_eV": 0.1, "to_add_for_a_free_energy_eV": {"for its H, against 0.05 bar of H₂": {"100 °C": 0.44}}}, {"charge": "0", "searched_without": "any start from the hydroxyl beside trapped electrons, which with one electron may be a form too, and the lowest", "starting_structures": "2, of which 1 gave electrons to the conduction band", "hydrogen_is": "H on metal", "hydrogen": [{"nearest_O_Å": 2.232, "its_metals": "Ga at 2.07 Å (5 O), Ga at 2.07 Å (4 O)", "Bader_charge_e": -0.06}], "from_the_chosen_site_Å": 2.21, "film's_change": {"furthest_move": "O by 0.08 Å"}, "formation_energy_eV": {"r²SCAN": 2.29, "HSE06": 2.49, "DD-PBE0": 2.51, "HISS": 2.56, "HSE06, relaxed": 2.48}}, {"charge": "−1", "searched_as": "H⁻ on metal", "starting_structures": "45, of which 9 went to another place or bonding and 7 gave electrons to the conduction band", "hydrogen_is": "H on metal", "hydrogen": [{"nearest_O_Å": 2.427, "its_metals": "Ga at 1.65 Å (5 O), Ga at 1.72 Å (4 O)", "Bader_charge_e": -0.49}], "from_the_chosen_site_Å": 2.4, "film's_change": {"furthest_move": "Ga by 0.32 Å"}, "atoms_within_3.5_Å_xyz": "H 0.00 0.00 0.00; Ga 0.08 0.91 1.37; Ga -1.33 -0.34 -1.04; O -0.98 1.51 -1.63; O 1.97 0.54 1.31; O -0.29 -1.73 -1.73; O 1.67 0.21 -1.86; O -0.36 -0.64 2.44; O -1.77 1.53 1.10; O -2.34 -1.07 0.37; Ga 2.65 -0.03 -0.33; O 0.32 2.82 0.83; Ga 0.72 1.86 -2.34; Ga -1.32 2.81 -0.29; Ga 1.51 -1.75 -2.20; Ga -2.10 -1.10 2.16; O 2.74 -1.93 -0.77", "H's_wavenumbers_cm⁻¹": [1831, 1161, 808], "highest_filled_Kohn–Sham_level_with_over_8%_on_H,_where_near_or_over_the_valence_edge_eV": {"r²SCAN": -1.57, "HSE06": -2.5, "DD-PBE0": -3.64, "HISS": -3.36, "HSE06, relaxed": -2.51}, "formation_energy_eV": {"r²SCAN": 0.98, "HSE06": 0.86, "DD-PBE0": 0.39, "HISS": 0.56, "HSE06, relaxed": 0.83}, "of_which_the_images'_correction_in_r²SCAN_eV": 0.13, "a_lower_form_one_hop_away": {"hop": "H moves among the metals", "barrier_in_r²SCAN_eV": 0.92, "formation_energy_eV": {"r²SCAN": 0.62, "HSE06": 0.5, "DD-PBE0": 0.03, "HISS": 0.21, "HSE06, relaxed": 0.47}}, "to_add_for_a_free_energy_eV": {"for its H, against 0.05 bar of H₂": {"100 °C": 0.35, "250 °C": 0.48}}}, {"charge": "−1", "searched_as": "a hydroxyl beside two trapped electrons", "starting_structures": "90, of which 22 gave electrons to the conduction band and 19 went to another place or bonding", "hydrogen_is": "a hydroxyl", "hydrogen": [{"nearest_O_Å": 0.987, "next_O_Å": 1.68, "between_those_O_Å": 2.59, "nearest_O's_metals": "Ga at 1.84 Å (4 O), In at 2.10 Å (6 O)", "Bader_charge_e": 0.62}], "trapped_electrons": {"of_the_highest_filled_level": "Ga with 3 O has 20% (and gains 0.62 e), Ga with 3 O has 19% (and gains 0.61 e)", "closest_of_those_metals": "Ga–Ga at 2.44 Å, against 3.38 in the perfect film"}, "from_the_chosen_site_Å": 2.7, "film's_change": {"furthest_move": "O by 1.22 Å", "move_over_0.5_Å": "2 O and 1 Ga", "bonds_broken": "3 Ga–O", "bonds_made": "3 Ga–O"}, "atoms_within_3.5_Å_xyz": "H 0.00 0.00 0.00; O -0.18 -0.97 0.09; O 0.55 1.47 0.60; Ga 0.15 -1.15 1.89; O -1.27 0.57 -1.87; In -1.95 -1.33 -0.99; O 1.90 -0.64 1.86; Ga 0.49 0.01 -2.73; Ga 2.36 1.08 1.10; O -2.75 0.18 0.64; O -0.67 0.24 2.83; O 1.38 1.58 -2.10; O 1.66 -1.36 -2.15; Ga -0.08 1.97 2.33; Ga 0.88 2.83 -0.80; In -2.47 2.37 -0.16; Ga -2.47 0.26 2.46", "H's_wavenumbers_cm⁻¹": [3277, 1187, 878], "trapped_electrons'_Kohn–Sham_level_eV": {"r²SCAN": -0.91, "HSE06": -1.62, "DD-PBE0": -2.69, "HISS": -2.31, "HSE06, relaxed": -1.64}, "formation_energy_eV": {"r²SCAN": 1.0, "HSE06": 0.89, "DD-PBE0": 0.47, "HISS": 0.79, "HSE06, relaxed": 0.85}, "of_which_the_images'_correction_in_r²SCAN_eV": 0.12, "to_add_for_a_free_energy_eV": {"for its H, against 0.05 bar of H₂": {"100 °C": 0.45}}, "relaxed_at_+1,_in_r²SCAN_at_the_lower_cutoff": {"over_the_form_given_at_+1_eV": 0.06, "film's_furthest_atom_from_its_first_place_Å": 0.27}}], "level_(+1/−1)_from_the_conduction_edge_eV": {"r²SCAN": 0.63, "HSE06": 0.44, "DD-PBE0": -0.04, "HISS": 0.11, "HSE06, relaxed": 0.41}, "that_level_with_each_form_at_−1_eV": {"searched as H⁻ on metal": {"r²SCAN": 0.63, "HSE06": 0.44, "DD-PBE0": -0.04, "HISS": 0.11, "HSE06, relaxed": 0.41}, "searched as a hydroxyl beside two trapped electrons": {"r²SCAN": 0.64, "HSE06": 0.46, "DD-PBE0": 0.0, "HISS": 0.22, "HSE06, relaxed": 0.42}}, "that_level_with_the_lower_forms_one_hop_away_eV": {"r²SCAN": 0.45, "HSE06": 0.27, "DD-PBE0": -0.22, "HISS": -0.07, "HSE06, relaxed": 0.23}, "stable_charge_at_the_conduction_edge,_before_any_hop": {"r²SCAN": "+1", "HSE06": "+1", "DD-PBE0": "−1", "HISS": "+1", "HSE06, relaxed": "+1"}, "those_methods_agree_on_it": false, "notes": ["In HISS, the other charge is the stable one after that hop.", "In the second form at −1, the film doesn't go back once the defect is undone, but in r²SCAN stays 0.40 eV over where it began."], "note_on_the_runs": "A run of rough relaxations has up to four, with the time of all and the steps of the longest.", "run_times": ["rough r²SCAN relaxations of a search, in our DFT code, 15 runs (180 to 181 atoms): 34 to 548 s each on 8 vCPUs (AMD EPYC, Intel Xeon).", "rough r²SCAN relaxations of a search, in our DFT code, 44 runs (180 to 181 atoms): 72 to 2,550 s each on 4 vCPUs (AMD EPYC, Intel Xeon).", "relaxations with a learned potential, and not DFT, 2 runs (181 atoms): 6 to 7 s each on one shared H100.", "r²SCAN relaxation and single point, in our DFT code, 6 runs (180 to 181 atoms): 194 to 702 s each on 8 vCPUs (AMD EPYC, Intel Xeon).", "single points in HSE06, DD-PBE0, HISS, with the search for lower states, in our DFT code, 5 runs (180 to 181 atoms): 41 to 93 s each on one H100.", "HSE06 relaxation and single point, in our DFT code, 5 runs (180 to 181 atoms): 24 to 43 s each on one H100.", "r²SCAN force constants by finite differences, in our DFT code, 3 runs (181 atoms): 389 to 550 s each on 8 vCPUs (AMD EPYC, Intel Xeon).", "the molecule H₂ in each method, in our DFT code (2 atoms): 52 s on one H200.", "single points in r²SCAN, HSE06, DD-PBE0, HISS, with the search for lower states, in our DFT code (180 atoms): 133 s on one H100.", "single points in HSE06, with the search for lower states, in our DFT code (180 atoms): 40 s on one H100."]}